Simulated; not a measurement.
{"formula": "Ba2MnTeO6", "space_group": "Fm-3m", "property": "surface energy and band edges", "of": {"face": "(1 0 0)", "termination": "half a plane of Ba, with O at 0.11 Å beneath it as cut"}, "method": {"name": "r²SCAN+U (U = 1.7 eV on Mn) on a slab, with HSE06 for the band edges that are marked so", "program": "dft", "known_error": "Magnets with a gap are untested, and on ten faces of other crystals ionisation energies were on average 0.8 eV too low in r²SCAN and 0.4 eV off in HSE06, and up to 1.7 and 1.1 too low. No slab in those tests had a U."}, "notes": ["The slab was started in the crystal's magnetic order, and no other was tried at the face.", "The band edges are the crystal's own, and leave out the face's states in the gap.", "The moments are sizes, for each element's outermost atoms, however deep those lie. Each is within a sphere whose radius is about 0.4 of its atom's shortest bond, so a change in that bond at the face changes the value by that alone.", "The cut leaves half of one plane on each side, and a face that ends in a whole plane can have very different values.", "The cut breaks 35.4 Ba–O (2.91 Å) and 5.9 Mn–O (2.17 Å) bonds per nm², for the two new faces together.", "With a U, the d or f electrons at a face may have several states, and no other was sought.", "The slab is bare and stoichiometric. A learned potential (PET-OMat) chose its cut and starting positions, from which r²SCAN+U relaxed it, with its middle held. A reconstruction may have been missed.", "The values leave out spin–orbit coupling.", "The remaining notes are on the crystal's structure and ground state.", "In our tests on oxides of divalent Mn or Ni, the gap in r²SCAN with a U was mostly too narrow, by up to 1.8 eV.", "r²SCAN+U can choose the wrong magnetic order, or give one to a crystal that really has none."], "caution": "Some of these results are doubtful; see the notes after them.", "structure": {"cell": {"a": 8.233}, "sites": [["Ba", "8c", 0.25, 0.25, 0.25], ["Mn", "4a", 0, 0, 0], ["Te", "4b", 0.5, 0.5, 0.5], ["O", "24e", 0.264, 0, 0]], "relaxed_in": "r²SCAN+U (U = 1.7 eV on Mn)", "starting_structure": "a measured one from the Crystallography Open Database", "slab": {"atoms": 60, "thickness_A": 24.7, "surface_cell": {"a": 5.82, "b": 5.82, "gamma": 90.0}}}, "values": {"surface_energy_J_per_m2": 1.24, "ionisation_energy_eV": 3.06, "electron_affinity_eV": 1.5, "ionisation_energy_hse06_eV": 3.51, "electron_affinity_hse06_eV": 1.19, "gap_at_face_eV": 1.24, "filled_surface_states_above_valence_top_eV": 0.14, "empty_surface_states_below_conduction_bottom_eV": 0.17, "tensile_surface_stress_averaged_over_directions_N_per_m": 2.2, "outer_atoms_move_out_from_slab_middle_A": {"Ba": -0.25}, "moment_within_spheres_of_topmost_atoms_μB": {"Mn": 4.04}, "their_moment_within_spheres_in_the_crystal_μB": {"Mn": 4.22}}, "ground_state": {"method": "r²SCAN+U", "program": "dft", "energy_above_hull_meV_per_atom": 0, "magnetic_order": "antiferromagnetic"}, "notes_on_the_results": {"notes": ["Another cut of this face, which the learned potential puts about as low or lower, wasn't calculated to the end or failed a check."]}, "run_times": {"this_property": ["The learned potential PET-OMat, first guess at the structure, which DFT may not use (20 atoms): 9 s on 4 vCPUs (AMD EPYC).", "The learned potential PET-OMat, screening and relaxations of candidate slabs, 4 runs: from 64 s (at most 96 atoms, 1 face) to 4.5 min (at most 200 atoms, 2 faces) on 16 vCPUs (AMD EPYC), summing to 10 min.", "r²SCAN+U relaxation in a fixed cell, 6 runs (spin-polarised, cell with vacuum): from 29 s (40 atoms, 9 k-points, 4 steps) to 2.5 min (100 atoms, 6 k-points, 5 steps) on 16 vCPUs (AMD EPYC), summing to 6.8 min.", "r²SCAN+U single point, 12 runs (spin-polarised): from 20 s (40 atoms, 9 k-points, cell with vacuum) to 2.1 min (60 atoms, 100 k-points, cell with vacuum) on 16 vCPUs (AMD EPYC), summing to 11 min.", "r²SCAN+U single point, 3 runs (20 atoms, spin-polarised): from 18 s to 29 s (both of those: 48 k-points) on 4 vCPUs (AMD EPYC), summing to 71 s.", "r²SCAN+U single point with band energies, 3 runs (spin-polarised, cell with vacuum): from 2.0 min (60 atoms, 12 k-points, bands at 22 k-points) to 6.6 min (100 atoms, 8 k-points, bands at 18 k-points) on 16 vCPUs (AMD EPYC), summing to 11 min.", "r²SCAN+U single point with band energies (20 atoms, 32 k-points, bands at 1 k-point, spin-polarised): 18 s on 4 vCPUs (AMD EPYC).", "HSE06 single point, 4 runs (spin-polarised): from 21 s (20 atoms, 32 k-points) to 3.6 min (60 atoms, 6 k-points, cell with vacuum) on 16 vCPUs (AMD EPYC), summing to 8.2 min.", "Together these used 13 vCPU-hours.", "These runs were for 4 cuts of its faces together."]}}